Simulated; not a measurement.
{"formula": "Na5InS4", "space_group": "P2_1/m", "property": "band gap", "method": {"name": "HSE06, without phonons or spin–orbit coupling, but for the values that name the coupling", "program": "dft", "known_error": "In our tests on 150 semiconductors to which it gave 1 to 4 eV, HSE06 missed the measured gap by 0.3 eV on average, and was up to about 1 eV too narrow in ionic ones."}, "structure": {"cell": {"a": 6.77, "b": 8.768, "c": 7.821, "beta": 91.11}, "sites": [["Na", "2a", 0, 0, 0], ["Na", "2e", 0.0261, 0.25, 0.4726], ["Na", "2e", 0.331, 0.25, 0.8393], ["Na", "4f", 0.3436, 0.5202, 0.335], ["In", "2e", 0.6391, 0.25, 0.1765], ["S", "2e", 0.2714, 0.25, 0.1788], ["S", "2e", 0.7596, 0.25, 0.8798], ["S", "4f", 0.233, 0.5187, 0.6716]], "relaxed_in": "r²SCAN", "starting_structure": "a calculated one from the Materials Project"}, "values": {"band_gap_eV": 3.06, "gap_type": "direct", "valence_top_at": "Γ", "conduction_bottom_at": "Γ", "least_direct_gap_eV": 3.06, "band_gap_with_spin_orbit_eV": 3.05}, "ground_state": {"method": "r²SCAN", "program": "dft", "energy_above_hull_meV_per_atom": 0, "band_gap_eV": 2.6, "magnetic_order": "none"}, "notes_on_the_results": {"notes": ["The gap with spin–orbit coupling is HSE06's, less the 0.01 eV that the coupling takes from the gap in r²SCAN on this structure."]}, "run_times": {"this_property": ["HSE06 single point with band energies (20 atoms, 24 k-points, bands at 5 k-points): 36 s on 16 vCPUs (AMD EPYC).", "r²SCAN+SOC single point with band energies (20 atoms, 24 k-points, with a search for the band edges over many further k-points): 17 s on 16 vCPUs (AMD EPYC).", "Together these used 14 vCPU-minutes.", "Of these, the runs added for a study of the band edges with spin–orbit coupling (methods run: r²SCAN+SOC) used 4.5 vCPU-minutes.", "A calculation may also rest on runs that weren't added for it."]}}